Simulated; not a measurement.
{"formula": "Ba4PdPtBr2", "space_group": "P2/m", "property": "band gap", "method": {"name": "HSE06, without phonons or spin–orbit coupling", "program": "dft", "known_error": "In our tests HSE06 closed several narrow gaps, of up to 0.3 eV, and an optical one of 0.75 eV. A zero can also be false where the real crystal has a lower symmetry."}, "notes": ["The calculation keeps the crystal's symmetry, so it could miss a gap that needs orbitals or charges to order, or atoms to pair."], "structure": {"cell": {"a": 7.766, "b": 4.485, "c": 8.589, "beta": 107.54}, "sites": [["Ba", "2m", 0.2643, 0, 0.7849], ["Ba", "2n", 0.2416, 0.5, 0.2159], ["Pd", "1a", 0, 0, 0], ["Pt", "1e", 0.5, 0.5, 0], ["Br", "1f", 0, 0.5, 0.5], ["Br", "1g", 0.5, 0, 0.5]], "relaxed_in": "r²SCAN+rVV10", "starting_structure": "a calculated one from the Alexandria database"}, "values": {"band_gap_eV": 0.0, "band_gap_with_spin_orbit_eV": null}, "ground_state": {"method": "r²SCAN+rVV10", "program": "dft", "energy_above_hull_meV_per_atom": 0, "band_gap_eV": 0.0, "band_gap_with_spin_orbit_eV": 0.0, "magnetic_order": "none"}, "notes_on_the_results": {"notes": ["HSE06 with spin–orbit coupling wasn't run, since so plain a metal would have no gap with it either."]}, "run_times": {"this_property": ["HSE06 single point with band energies (8 atoms, 54 k-points, bands at 14 k-points): 57 s on 16 vCPUs (Intel Xeon).", "HSE06 single point (8 atoms, 54 k-points): 26 s on 16 vCPUs (Intel Xeon).", "Together these used 22 vCPU-minutes."]}}